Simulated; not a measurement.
{"formula": "Ba2RhCu", "space_group": "R3m", "property": "electric field gradients and quadrupole couplings", "method": {"name": "r²SCAN+rVV10", "program": "dft", "known_error": "In our tests on 74 crystals, 83 quadrupole couplings of various elements lay typically 10% from the measured ones, and within 25% four times in five, though small ones can be far off."}, "notes": ["The gradients are for atoms at rest. Vzz is the tensor's principal value of largest size. A coupling is the size of eQVzz/h, for the isotope's tabulated quadrupole moment Q (Stone, IAEA, INDC(NDS)-0833, 2021). A site's number counts its element's sites in the structure's order."], "caution": "Some of these results are doubtful; see the notes after them.", "structure": {"cell": {"a": 4.368, "c": 25.065}, "sites": [["Ba", "3a", 0, 0, 0], ["Ba", "3a", 0, 0, 0.1619], ["Rh", "3a", 0, 0, 0.4142], ["Cu", "3a", 0, 0, 0.7477]], "relaxed_in": "r²SCAN+rVV10", "starting_structure": "a calculated one from the Alexandria database"}, "values": {"sites": {"Ba1": {"Vzz_1e21_V_per_m2": -5.87, "asymmetry": 0.0, "isotope": "137Ba", "quadrupole_coupling_size_MHz": 33.5, "highest_NQR_line_MHz": 16.7}, "Ba2": {"Vzz_1e21_V_per_m2": -6.02, "asymmetry": 0.0, "isotope": "137Ba", "quadrupole_coupling_size_MHz": 34.3, "highest_NQR_line_MHz": 17.2}, "Rh": {"Vzz_1e21_V_per_m2": 6.37, "asymmetry": 0.0}, "Cu": {"Vzz_1e21_V_per_m2": 5.57, "asymmetry": 0.0, "Vzz_axis": "along c", "isotope": "63Cu", "quadrupole_coupling_size_MHz": 29.6, "highest_NQR_line_MHz": 14.8}}}, "ground_state": {"method": "r²SCAN+rVV10", "program": "dft", "energy_above_hull_meV_per_atom": 0, "magnetic_order": "none"}, "notes_on_the_results": {"notes": ["By Löwdin's projections, Cu's d orbitals hold 9.72 electrons, and dxy + dx²−y² − (dxz + dyz)/2 − dz² is −0.04, with z along the axis of Vzz. These counts move charge from anions to cations, so they compare only between sites with like neighbours, and to about 0.03 electron. A positive imbalance makes Vzz more positive, but uneven p orbitals, which aren't counted, often outweigh it.", "At Ba1, Ba2 and Rh, a coarser mesh of k-points may change the gradient by up to a quarter, or by 0.04 × 10²¹ V/m² where it is small."]}, "run_times": {"this_property": ["r²SCAN+rVV10 single point with electric field gradients, 2 runs (4 atoms): 16 s (3,200 k-points) and 30 s (8,788 k-points) on 16 vCPUs (AMD EPYC).", "r²SCAN+rVV10 single point (4 atoms, 1,728 k-points): 47 s on 4 vCPUs (AMD EPYC).", "Together these used 15 vCPU-minutes."]}}